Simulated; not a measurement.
{"formula": "Ti4TaN4", "space_group": "I4/m", "property": "optical response and colour of a metal", "method": {"name": "r²SCAN", "program": "dft", "known_error": "In our tests on 21 metals, its reflectance near 633 nm missed the measured one by 4 percentage points in the median, but by 19 to 28 in copper, TiN and AuAl₂, and in an earlier test by 38 in VN."}, "notes": ["The spectrum is that of independent particles, without local fields or spin–orbit coupling. The free electrons' damping isn't calculated, but taken as 0.1 eV. The transitions between bands are smeared by 0.1 eV, and their lifetimes, which would smooth peaks and dips, are left out.", "A reflectance is a flat surface's at normal incidence, and the colour is that of its mirror reflection in daylight. They and ε are means over polarisations. The film is free-standing and has that mean ε, and the sunlight is AM1.5G. The sphere is far smaller than the wavelength, and a value for a range is a mean over photon energy.", "The lowest plasmon is taken as the first energy at which ε₁ rises through zero with an ε₂ under 2, or under 5 if that zero is sharp. The strongest peak of energy loss can lie far higher. Over 8 eV ε₁ often grazes zero, so the plasmon can be many eV wide, and another zero could have counted. Its energy hasn't been tested against measurement."], "structure": {"cell": {"a": 6.682, "c": 4.283}, "sites": [["Ti", "8h", 0.194, 0.3994, 0], ["Ta", "2a", 0, 0, 0], ["N", "8h", 0.1011, 0.6972, 0]], "relaxed_in": "r²SCAN", "starting_structure": "a calculated one from the Alexandria database"}, "values": {"unscreened_plasma_energy_of_free_electrons_eV": 3.45, "least_unscreened_plasma_energy_over_polarisations_eV": 2.83, "polarisation_of_plasmon_and_onset": "across c", "lowest_plasmon_eV": 15.93, "interband_onset_eV": null, "reflectance_percent": {"450 nm": 59, "550 nm": 65, "633 nm": 68, "650 nm": 67}, "permittivity_at_633_nm": {"ε1": -11, "ε2": 29}, "interband_ε2": {"0.5 eV": 61, "0.75 eV": 57, "1 eV": 41, "1.25 eV": 36, "1.5 eV": 31, "2 eV": 27, "3 eV": 8.9, "5 eV": 6.4}, "plasmonic_quality_−ε1/ε2_at_633_nm": 0.36, "colour_CIELAB": {"L*": 85, "a*": 0, "b*": 6, "C*": 6}, "sunlight_absorbed_by_an_opaque_piece_percent": 37, "daylight_through_a_10_nm_film_percent": 20, "width_of_hyperbolic_range_eV": 0.0, "absorption_of_a_small_sphere_in_water_um2_per_um3": {"400 to 700 nm": 18, "700 to 1350 nm": 3.7}, "mean_interband_ε2_from_800_to_2500_nm": 45}, "ground_state": {"method": "r²SCAN", "program": "dft", "energy_above_hull_meV_per_atom": 40, "magnetic_order": "none"}, "notes_on_the_results": {"notes": ["The free electrons' plasma energy is 3.45 eV (3.7 across c and 2.8 along c). The plasmon is given for light polarised across c, where the crystal conducts best. That polarisation's ε₁ first rises through zero at 4.14 eV, but with an ε₂ of 5.6 that is too damped to count as a plasmon. The lowest zero that is sharp, or has little loss, is the plasmon at 15.93 eV.", "Up to 8 eV, the mean ε₂ of the transitions between bands has a local peak of 8.5 at 5.3 eV. For light polarised across c, the ε₂ of the transitions between bands is already over 1 at 0.3 eV, the lowest energy that is looked at, so no onset is given. A clear window, in which it stays under 1 just above the plasmon, is looked for only where the plasmon lies under 5 eV.", "At 633 nm, depending on the polarisation, it reflects 69% across c and 65% along c, a contrast of 5 points by the unrounded values.", "Between 0.5 and 5 eV, a small sphere of it in water absorbs with its most prominent peak at 4.22 eV, where its cross-section for each volume is 56 μm² per μm³ and ε is −0.05 + 5.9i for the polarisation that absorbs most. The sphere's plasmon needs ε₁ near −3.5 and a small ε₂.", "From 0.40 eV to 1.90 eV, ε₁ is negative for one polarisation and positive for another, and that is the widest of several such stretches. But to count as hyperbolic it has to be larger in size than ε₂ in both, and no such range is 0.05 eV wide. Within that stretch it comes nearest at 1.75 eV, where ε is −9.5 + 32i across c and 12 + 40i along c."]}, "run_times": {"this_property": ["r²SCAN single point with independent-particle optics (9 atoms, 640 k-points, 58 empty bands): 16 min on 4 vCPUs (AMD EPYC)."]}}